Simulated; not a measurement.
{"formula": "FeSi", "space_group": "P2_13", "property": "sound speeds, the Debye temperature, and rough estimates of the thermal conductivity", "method": {"name": "Christoffel's equation for sound, starting from the crystal as relaxed in BEEF-vdW", "program": "VASP 6.6.1", "run_in": "BEEF-vdW", "by_quantity": ["Debye temperature, longitudinal speed of sound, transverse speed of sound: BEEF-vdW, from the elastic constants"], "in_general": "The elastic constants, from strained cells in the ground state's own method, give the speeds and the Debye temperature. Cahill's model gives the conductivity of a glass, and Slack's formula a rough one for the crystal, with no scattering calculated and the anharmonicity guessed from Poisson's ratio. In our test on 51 measured crystals, with r²SCAN's elastic constants, Slack's was typically off by a factor of 2.6, either way. The ground state's own program gives the stresses. Our own scripts fit the elastic constants to them, and apply the published formulas."}, "values": {"longitudinal_sound_speed_of_a_polycrystal_in_km/s": 8.06, "shear_sound_speed_of_a_polycrystal_in_km/s": 4.78, "Debye_mean_of_the_sound_speeds_in_km/s": 5.29, "highest_sound_speed_in_any_direction_in_km/s": 8.2, "lowest_sound_speed_in_any_direction_in_km/s": 4.53, "acoustic_impedance_of_a_polycrystal_in_MRayl": 51.1, "Debye_temperature_from_the_elastic_constants_in_K": 709, "least_lattice_thermal_conductivity_at_300_K_by_Cahill's_model_in_W/(m_K)": 1.47, "lattice_thermal_conductivity_at_300_K_by_Slack's_formula_in_W/(m_K)": 45.9}, "structure": {"cell": {"a": 4.447}, "sites": [["Fe", "4a", 0.1132, 0.1132, 0.1132], ["Si", "4a", 0.4088, 0.4088, 0.4088]], "relaxed_in": "BEEF-vdW", "starting_structure": "a calculated one from the Materials Project"}, "notes_on_the_results": {"notes": ["Sound, from the elastic constants by VASP's BEEF-vdW: in a polycrystal 8.06 km/s lengthwise and 4.78 in shear, from a bulk modulus of 218 GPa, a shear modulus of 145 GPa and a density of 6.34 g/cm³. Its acoustic impedance is 51.1 MRayl.", "The three waves' speeds in km/s are 7.86, 4.96 and 4.96 along a. Over all directions they range from 4.53 to 8.20.", "Debye temperature: 709 K, from a mean speed of 5.29 km/s, which is over the single crystal's directions and weights the slowest waves most.", "Cahill's model gives 1.47 W/(m K) at 300 K for the conductivity that its lattice would have as a glass, which is roughly the least that it could have.", "Slack's formula gives 46 W/(m K) at 300 K, for 8 atoms in the primitive cell and a Grüneisen parameter of 1.40, which is only guessed from Poisson's ratio, 0.23. No scattering of phonons was calculated."]}, "run_times": {"this_calculation": ["The learned potential PET-OMat, finite-difference Hessian to precondition DFT's relaxation, 2 runs (8 atoms): 15 s each on 4 vCPUs (AMD EPYC).", "VASP, BEEF-vdW relaxation in a fixed cell for the elastic constants, 2 runs (8 atoms, 15×15×15 k-mesh, 3 steps): 19 to 21 min each on 16 vCPUs (Intel Xeon).", "Together these used 11 vCPU-hours."]}}